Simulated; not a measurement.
{"formula": "Cs3Eu(AsO4)2", "space_group": "P2_1/m", "property": "magnetic ground state among collinear orders", "method": {"name": "r²SCAN", "program": "dft", "known_error": "On compounds whose moments are Eu's in our tests, it told rightly whether a magnet has a net moment or is an antiferromagnet in 40 of 65, gave a net moment to 25 of the 51 antiferromagnets, and gave moments to all 6 that have no magnetic order. Its competing phases and elements may have used any of our builds. Put on one zero, their energies agreed within 0.13 meV per atom in nine of ten, but about one magnetic run in fifty ended in another state."}, "notes": ["The moments are spins alone, and a site's is that within a sphere whose radius is about 0.4 of its atom's shortest bond.", "r²SCAN puts Eu's filled 4f levels too high, which narrows the gap of a compound of divalent Eu or closes it, and its volume can be 5% too small. It also binds trivalent Eu too weakly, by about 0.6 eV for each Eu atom beyond its usual error, in our test against measurement.", "Beside the open 4f shell of trivalent Ce, Eu or Yb, the gap in r²SCAN usually opens at the 4f levels, and was 4 to 8 times too narrow in our tests on five oxides."], "caution": "Some of these results are doubtful; see the notes after them.", "values": {"magnetic_order": "ferromagnetic", "kind_of_order_is_decided_in_this_method": false, "net_moment_μB_per_formula_unit": 6.0, "magnetisation_T": 0.26, "site_moments_μB": {"Eu": 5.96}}, "structure": {"cell": {"a": 8.542, "b": 6.066, "c": 10.515, "beta": 89.64}, "sites": [["Cs", "2e", 0.0041, 0.25, 0.2641], ["Cs", "2e", 0.2443, 0.25, 0.9192], ["Cs", "2e", 0.7443, 0.25, 0.5855], ["Eu", "2e", 0.5118, 0.25, 0.2489], ["As", "2e", 0.2771, 0.25, 0.5799], ["As", "2e", 0.7152, 0.25, 0.9124], ["O", "2e", 0.0836, 0.25, 0.5621], ["O", "2e", 0.3632, 0.25, 0.4332], ["O", "2e", 0.6724, 0.25, 0.0707], ["O", "2e", 0.9084, 0.25, 0.8893], ["O", "4f", 0.3335, 0.0212, 0.6614], ["O", "4f", 0.3625, 0.5209, 0.1562]], "relaxed_in": "r²SCAN", "starting_structure": "a guess, made by putting other elements into another crystal's structure, and relaxing or resizing it with learned potentials"}, "ground_state": {"method": "r²SCAN", "program": "dft", "energy_above_hull_meV_per_atom": 0}, "notes_on_the_results": {"notes": ["The lowest orders that were compared lie within 1 meV per magnetic atom of each other, so in this method the crystal would order only below about 10 K, if at all, unless other pairs of spins couple more strongly.", "The crystal's relaxation moved far from the starting structure.", "Its Eu has a moment of about 6 μB, which marks it as trivalent, or nearly so. The real trivalent ion has no moment in its ground state, since its orbital moment, which is left out here, cancels its spin. r²SCAN also puts its one empty majority-spin 4f level at or just above the Fermi level, which closes any real gap or makes it far too narrow.", "The magnetic order is undecided, since the lowest states are too close to rank with confidence. One of them has opposed spins and no net moment, and the values are for another.", "This is the lowest state found from ten collinear starts. With the full k-points, and relaxed only where that promised a gain, the best other state, in which the share of Eu–Eu pairs that are opposed is 3/4 at 6.06 Å, half at 6.09 Å and all at 8.54 Å, lies within 0.1 meV per Eu of it. The gap depends on the order: in r²SCAN and on the same k-points, another state, with opposed spins and no net moment, has a gap that is 0.09 eV wider."]}}